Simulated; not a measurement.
{"formula": "Sc2ZnIn5", "space_group": "Amm2", "property": "Bader charges", "method": {"name": "r²SCAN, with Bader's analysis of the density", "program": "our DFT code", "known_error": "In our tests on over 100 crystals, our DFT code's and VASP's mean charges of an element differed by 0.01 e in the median, and by about 0.3 e at most, in perchlorates, where our DFT code's match a calculation with all the electrons."}, "notes": ["A Bader charge is not an oxidation state: in a salt it's usually smaller, and in an alloy it also counts how the atoms share the space.", "Our own script averages the atoms' charges, and gives any maximum of the density on a bond between two like atoms of a non-metal or metalloid to those atoms.", "Electrons between the atoms, as in an electride, count as an atom's unless the density has a maximum there."], "values": {"mean_charges_e": {"Sc": 1.38, "Zn": -0.38, "In": -0.48}, "mean_basin_volumes_Å3": {"Sc": 13.1, "Zn": 20.4, "In": 25.3}}, "structure": {"cell": {"a": 5.121, "b": 6.315, "c": 10.724}, "sites": [["Sc", "2a", 0, 0, 0], ["Sc", "2b", 0.5, 0, 0.3309], ["Zn", "2a", 0, 0, 0.4964], ["In", "2b", 0.5, 0, 0.832], ["In", "4d", 0, 0.2477, 0.7479], ["In", "4e", 0.5, 0.2398, 0.5789]], "relaxed_in": "r²SCAN", "starting_structure": "a calculated one from the Open Quantum Materials Database"}, "ground_state": {"method": "r²SCAN", "program": "our DFT code", "energy_above_hull_meV_per_atom": 78, "magnetic_order": "none"}, "run_times": {"this_property": ["Our DFT code, r²SCAN single point with Bader charges (8 atoms, 504 k-points): 47 s on 4 vCPUs (AMD EPYC)."]}}